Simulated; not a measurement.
{"formula": "TiTaO4", "space_group": "P2_1/c", "property": "band gap", "method": {"name": "HSE06, without phonons or spin–orbit coupling, but for the values that name the coupling", "program": "dft", "known_error": "In our tests on seven magnetic oxides of Ti or V, HSE06's gap was 0.9 to 2.2 eV wider than the measured one."}, "notes": ["Whether the gap is direct is judged in the zone of the magnetic cell, which is twice as large as the crystal's primitive cell and folds its bands.", "HSE06 can hold up moments and open a false gap in a compound that is really a metal, as many with one d electron or a mixed valence are.", "That is with the moments along c, and is only an estimate, since a magnet's band edges may be other states in the two methods.", "The remaining notes are on the crystal's structure and ground state.", "r²SCAN+U can choose the wrong magnetic order, or give one to a crystal that really has none.", "A U can give moments to a compound with one d electron that really has none, as it does the metal SrVO₃, and VO₂, whose ions really pair."], "structure": {"cell": {"a": 5.619, "b": 4.714, "c": 5.643, "beta": 113.39}, "sites": [["Ti", "2a", 0, 0, 0], ["Ta", "2d", 0.5, 0, 0.5], ["O", "4e", 0.1637, 0.1968, 0.366], ["O", "4e", 0.3587, 0.7078, 0.6668]], "relaxed_in": "r²SCAN+U (U = 1.4 eV on Ti)", "starting_structure": "a calculated one from the Alexandria database"}, "values": {"band_gap_eV": 1.76, "gap_type": "indirect", "least_direct_gap_eV": 1.91, "band_gap_with_spin_orbit_eV": 1.74, "sizes_of_the_largest_moments_within_atomic_spheres_μB": {"Ti": 0.69}}, "ground_state": {"method": "r²SCAN+U", "program": "dft", "energy_above_hull_meV_per_atom": 0, "band_gap_eV": 0.97, "band_gap_with_spin_orbit_eV": 0.96, "magnetic_order": "antiferromagnetic"}, "notes_on_the_results": {"notes": ["The gap with spin–orbit coupling is HSE06's, less the 0.02 eV that the coupling takes from the gap in r²SCAN+U on this structure."]}, "run_times": {"this_property": ["HSE06 single point with band energies (24 atoms, 24 k-points, bands at 6 k-points, spin-polarised): 72 s on 16 vCPUs (AMD EPYC)."]}}